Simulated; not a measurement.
{"formula": "SbOF3", "space_group": "P-1", "property": "surface energy and band edges", "of": {"face": "(0 0 1)", "termination": "F, with F at 0.81 Å beneath it as cut"}, "method": {"name": "r²SCAN+rVV10 on a slab, with HSE06 for the band edges that are marked so", "program": "dft", "known_error": "In our tests on ten faces, ionisation energies were on average 0.4 eV off in HSE06 and 0.8 in r²SCAN, and up to 1.1 and 1.7 too low (MgO), and seven faces' affinities 0.3 and 0.4 eV off on average, and up to 0.9 and 1.2; the surface energy is untested."}, "notes": ["Layers, chains or molecules can stay where the learned potential left them, with forces under the limit, so the outer atoms' moves are unsure.", "The cut isn't flat, but goes round some atoms.", "The cut breaks 4.8 Sb–F (2.08 Å) bonds per nm², for the two new faces together.", "The slab is bare and stoichiometric. A learned potential (PET-OMat) chose its cut and starting positions, from which r²SCAN+rVV10 relaxed it, with its middle held. A reconstruction may have been missed.", "The values leave out spin–orbit coupling.", "The remaining notes are on the crystal's structure and ground state.", "The gap of a halide in r²SCAN+rVV10 is typically 25 to 35% too narrow, by our tests."], "caution": "The crystal's structure or ground state is in some doubt; see the notes after the results.", "structure": {"cell": {"a": 5.428, "b": 7.787, "c": 8.277, "alpha": 95.44, "beta": 115.02, "gamma": 100.42}, "sites": [["Sb", "2i", 0.0284, 0.0281, 0.2103], ["Sb", "2i", 0.0877, 0.3159, 0.5736], ["O", "2i", 0.0314, 0.7688, 0.6785], ["O", "2i", 0.1288, 0.8903, 0.3969], ["F", "2i", 0.0641, 0.8587, 0.0159], ["F", "2i", 0.184, 0.4475, 0.8003], ["F", "2i", 0.2336, 0.559, 0.5192], ["F", "2i", 0.3437, 0.1038, 0.9061], ["F", "2i", 0.4011, 0.1293, 0.2699], ["F", "2i", 0.4458, 0.2766, 0.6463]], "relaxed_in": "r²SCAN+rVV10", "starting_structure": "a calculated one from the Alexandria database", "slab": {"atoms": 60, "thickness_A": 22.1, "surface_cell": {"a": 5.43, "b": 7.79, "gamma": 100.4}}}, "values": {"surface_energy_J_per_m2": 0.28, "ionisation_energy_eV": 10.21, "electron_affinity_eV": 6.55, "ionisation_energy_hse06_eV": 11.23, "electron_affinity_hse06_eV": 6.33, "gap_at_face_eV": 3.66, "tensile_surface_stress_averaged_over_directions_N_per_m": 0.4, "outer_atoms_move_out_from_slab_middle_A": {"F": -0.17}}, "ground_state": {"method": "r²SCAN+rVV10", "program": "dft", "energy_above_hull_meV_per_atom": 33, "magnetic_order": "none"}, "notes_on_the_results": {"notes": ["Another cut of this face gives 0.28 J/m².", "The remaining notes are on the crystal's structure and ground state.", "The crystal's relaxation moved far from the starting structure.", "Another structure of this formula, one built by analogy with a form of IOF₃, in space group P2_12_12_1, whose strongest bonds, judged by their lengths, form a three-dimensional network, lies 27 meV per atom below the crystal."]}, "run_times": {"this_property": ["The learned potential PET-OMat, first guess at the structure, which DFT may not use (20 atoms): 11 s on 4 vCPUs (AMD EPYC).", "The learned potential PET-OMat, screening and relaxations of candidate slabs, 4 runs: from 1.8 min (at most 128 atoms, 1 face) to 8.7 min (at most 128 atoms, 13 faces) on 16 vCPUs, summing to 19 min.", "r²SCAN+rVV10 relaxation in a fixed cell, 8 runs (cell with vacuum): from 25 s (40 atoms, 9 k-points, 8 steps) to 53 s (100 atoms, 6 k-points, 5 steps) on 16 vCPUs (AMD EPYC), summing to 5.0 min.", "r²SCAN+rVV10 single point, 14 runs: from 8 s (20 atoms, 48 k-points) to 45 s (100 atoms, 9 k-points, cell with vacuum) on 16 vCPUs (AMD EPYC), summing to 4.1 min.", "r²SCAN+rVV10 single point (20 atoms, 54 k-points): 9 s on 16 vCPUs (AMD EPYC).", "r²SCAN+rVV10 single point with band energies, 4 runs (cell with vacuum): from 47 s (60 atoms, 12 k-points, bands at 29 k-points) to 87 s (100 atoms, 9 k-points, bands at 20 k-points) on 16 vCPUs (AMD EPYC), summing to 3.9 min.", "r²SCAN+rVV10 single point with band energies, 2 runs (20 atoms, bands at 1 k-point): 14 s (18 k-points) and 16 s (24 k-points) on 4 vCPUs (AMD EPYC).", "HSE06 single point with band energies (20 atoms, 18 k-points, bands at 1 k-point): 29 s on 16 vCPUs (AMD EPYC).", "HSE06 single point, 4 runs (cell with vacuum): from 49 s to 62 s (both of those: 40 atoms, 6 k-points) on 16 vCPUs (AMD EPYC), summing to 3.7 min.", "Together these used 9.7 vCPU-hours.", "These runs were for 4 cuts of its faces together."]}}